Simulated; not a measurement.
{"formula": "VFeRhIr", "space_group": "I-4m2", "property": "electric field gradients and quadrupole couplings", "method": {"name": "r²SCAN", "program": "dft", "known_error": "These runs use the DFT code's usual PAW data, as the ground state did."}, "notes": ["The gradients are for atoms at rest. Vzz is the tensor's principal value of largest size. A coupling is the size of eQVzz/h, for the isotope's tabulated quadrupole moment Q (Stone, IAEA, INDC(NDS)-0833, 2021).", "Spin–orbit coupling is left out, which can move the gradients at and beside Ir. In our tests it moved some heavy elements' by next to nothing, and Bi's in Bi₂Se₃ by over half.", "The gradients are those of the magnetic state, whose order, uneven filling of the orbitals or slight distortion can give a site a gradient or an asymmetry that the structure's symmetry forbids. Where it makes a site's atoms differ, the largest is given. An NQR line leaves out the hyperfine field of that order, which would split it.", "The remaining notes are on the crystal's structure and ground state.", "r²SCAN puts the magnetic metals Cr, Fe and Co too low in energy beside many of their compounds, so one that has been made can seem unstable, most of all where that element is among its competing phases.", "r²SCAN can give a metal moments that are too large, or that the real one lacks, and can choose the wrong order."], "caution": "Some of these results are doubtful; see the notes after them.", "structure": {"cell": {"a": 3.886, "c": 7.083}, "sites": [["V", "2a", 0, 0, 0], ["Fe", "2b", 0, 0, 0.5], ["Rh", "2c", 0, 0.5, 0.25], ["Ir", "2d", 0, 0.5, 0.75]], "relaxed_in": "r²SCAN", "starting_structure": "a calculated one from the Alexandria database"}, "values": {"sites": {"V": {"Vzz_1e21_V_per_m2": 0.84, "asymmetry": 0.0, "isotope": "51V", "quadrupole_coupling_size_MHz": 1.05, "highest_NQR_line_MHz": 0.225}, "Fe": {"Vzz_1e21_V_per_m2": 1.86, "asymmetry": 0.0}, "Rh": {"Vzz_1e21_V_per_m2": 6.11, "asymmetry": 0.0}, "Ir": {"Vzz_1e21_V_per_m2": 11.9, "asymmetry": 0.0, "Vzz_axis": "along c", "isotope": "191Ir", "quadrupole_coupling_size_MHz": 235, "highest_NQR_line_MHz": 118}}}, "ground_state": {"method": "r²SCAN", "program": "dft", "energy_above_hull_meV_per_atom": 47, "magnetic_order": "antiferromagnetic"}, "notes_on_the_results": {"notes": ["By Löwdin's projections in the DFT code, Ir's d orbitals hold 8.03 electrons, and dxy + dx²−y² − (dxz + dyz)/2 − dz² is −0.02, with z along the axis of Vzz. These counts move charge from anions to cations, so they compare only between sites with like neighbours, and to about 0.03 electron. A positive imbalance makes Vzz more positive, but uneven p orbitals, which aren't counted, often outweigh it.", "The gradient at Ir is less sure than the known error says.", "At V, Fe and Rh, a coarser mesh of k-points may change the gradient by up to a quarter, or by 0.04 × 10²¹ V/m² where it is small."]}, "run_times": {"this_property": ["r²SCAN single point with electric field gradients (8 atoms, 3,600 k-points, spin-polarised): 2.6 min on 16 vCPUs (Intel Xeon).", "r²SCAN single point with electric field gradients on a coarser k-mesh as a check (8 atoms, 1,728 k-points, spin-polarised): 6.3 min on 4 vCPUs (Intel Xeon).", "r²SCAN single point (8 atoms, 810 k-points, spin-polarised): 74 s on 4 vCPUs (AMD EPYC).", "Together these used 72 vCPU-minutes."]}}